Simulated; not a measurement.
{"formula": "KMnFeCl6", "space_group": "P312", "property": "orbital make-up of the electronic states", "method": {"name": "r²SCAN+U+rVV10 (U = 1.7 eV on Mn and 2.5 eV on Fe), with Löwdin's projections of the states", "program": "our DFT code", "known_error": "In our tests on eleven compounds of Cr to Ni, VASP's U, which acts on other orbitals than our DFT code's, gave the d states 1 to 9 points more of the valence edge, in one made the lowest empty state another band's, and moved the d states' centre up by up to 0.4 eV and the anion's p down by up to 0.6 in the five where those were compared, while another choice of orbitals often changes a share by 10 to 60% of itself."}, "notes": ["Our DFT code projects the states on free atoms' orbitals, made orthogonal by Löwdin's method, and our own script averages over energy, so counts and shares are approximate.", "A shell's centre is the mean energy of the middle 80% of its filled states, over all its element's atoms, and its marks are the means around their 10% and 90% points. Its count includes its share of the bonds, so a formally empty shell has one too.", "Energies are from the valence-band top, and states are counted down to −12 eV, or −17 for K 3p and Cl 3p. A shell may have gaps between its marks, so its centre is a mean and needn't be a level. Weight in a distant band can pull a mark far out, and the centre too.", "The U lowers the filled states of the shell that it acts on and raises the empty ones, so these figures depend on its size.", "The shares of the highest filled and the lowest empty state are means over any states that are degenerate with them. Those within 0.3 eV can differ, since a flatter band nearby can outweigh that state.", "The rest of the states lies in shells that aren't named, such as most elements' outer s, or in no orbital, as between the atoms. Most metals' empty p shells aren't projected on, so their neighbours' counts and shares take in part of that weight.", "The remaining notes are on the crystal's structure and ground state.", "In our tests on five chlorides and bromides, the gap in r²SCAN with a U was up to 1.5 eV too narrow.", "r²SCAN+U+rVV10 can choose the wrong magnetic order, or give one to a crystal that really has none."], "values": {"filled_shells": {"K 3p": {"electrons_per_atom": 6.0, "centre_eV": -11.94, "lower_mark_eV": -12.0, "upper_mark_eV": -11.9}, "Mn 3d": {"electrons_per_atom": 5.2, "centre_eV": -2.65, "lower_mark_eV": -4.0, "upper_mark_eV": -0.4}, "Fe 3d": {"electrons_per_atom": 5.8, "centre_eV": -6.5, "lower_mark_eV": -7.0, "upper_mark_eV": -2.6}, "Cl 3p": {"electrons_per_atom": 5.6, "centre_eV": -2.32, "lower_mark_eV": -4.0, "upper_mark_eV": -1.0}}, "shares_within_0.3_eV_of_the_valence_band_top_percent": {"Cl 3p": 64, "Mn 3d": 33, "Fe 3d": 1, "the rest": 2}, "shares_within_0.3_eV_of_the_conduction_band_bottom_percent": {"Fe 3d": 86, "Cl 3p": 12, "the rest": 2}, "shares_of_the_highest_filled_state_percent": {"Cl 3p": 65, "Mn 3d": 32, "Fe 3d": 1, "the rest": 1}, "shares_of_the_lowest_empty_state_percent": {"Fe 3d": 93, "Cl 3p": 4, "the rest": 3}}, "structure": {"cell": {"a": 6.418, "c": 6.673}, "sites": [["K", "1a", 0, 0, 0], ["Mn", "1d", "1/3", "2/3", 0.5], ["Fe", "1f", "2/3", "1/3", 0.5], ["Cl", "6l", 0.3787, 0.0149, 0.7089]], "relaxed_in": "r²SCAN+U+rVV10 (U = 1.7 eV on Mn and 2.5 eV on Fe)", "starting_structure": "a calculated one from the Alexandria database"}, "ground_state": {"method": "r²SCAN+U+rVV10", "program": "our DFT code", "energy_above_hull_meV_per_atom": 15, "magnetic_order": "ferrimagnetic"}, "notes_on_the_results": {"notes": ["The highest energy at which K 3p holds most of the states is −11.88 eV, and the next band begins 4.85 eV above that.", "The remaining notes are on the crystal's structure and ground state.", "The crystal's relaxation began in space group P1 with 9 atoms in the primitive cell, and ended within 0.03 Å of the higher symmetry of space group P312."]}, "run_times": {"this_property": ["Our DFT code, r²SCAN+U+rVV10 single point with density of states (9 atoms, 100 k-points, 900-point k-mesh for the density of states, spin-polarised): 4.6 min on 16 vCPUs (Intel Xeon)."]}}